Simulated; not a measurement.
{"formula": "Ho3GaS6", "space_group": "Cmc2_1", "property": "dielectric response", "method": {"name": "r²SCAN perturbation theory, at 0 K", "program": "our DFT code", "known_error": "In our tests against measurements, in r²SCAN, electronic permittivities of main-group and closed-shell compounds were typically 4% too high (65 crystals), and static ones under 20 were 4% off (85, mostly measured at room temperature), but no tested crystal had 4f in the core without being an oxide."}, "notes": ["The indices and the reflectance, at normal incidence, hold well below the gap and above the vibrations, and the polarisability is by Clausius and Mossotti's relation. A single permittivity is a mean over directions, and the single index and the reflectance follow from the mean electronic permittivity. The principal indices are listed lowest first, and the birefringence is their spread.", "Tensors have x along a and y in the plane of a and b, and a Born tensor is that of the atom at its site's listed position, with a row for each direction of the field. An element's sites are numbered in the structure's order.", "The listed frequencies are harmonic, at Γ and transverse, with each degenerate set given once. Stability away from Γ wasn't calculated.", "The static permittivity is for a cell that keeps its shape, so it leaves out any part from a piezoelectric strain.", "The remaining notes are on the crystal's structure and ground state.", "Ho is calculated as trivalent, with its 4f electrons held in the core, so their moment and levels are left out. Its PAW file is pslibrary's, regenerated with an added f projector that was set by agreement with VASP.", "The gap in r²SCAN is usually too narrow, but the 4f levels that are left out, above all Pr's and Tb's, can really lie inside a wide gap, and make the real one narrower still."], "structure": {"cell": {"a": 10.622, "b": 13.193, "c": 6.415}, "sites": [["Ho", "4a", 0, 0.0978, 0], ["Ho", "8b", 0.1848, 0.4006, 0.0896], ["Ga", "4a", 0, 0.299, 0.626], ["S", "4a", 0, 0.2826, 0.275], ["S", "4a", 0, 0.4595, 0.7714], ["S", "8b", 0.1627, 0.0307, 0.2936], ["S", "8b", 0.1656, 0.2325, 0.8054]], "relaxed_in": "r²SCAN", "starting_structure": "a calculated one from the Materials Project"}, "values": {"static_permittivity": 12.8, "electronic_permittivity": 6.02, "ionic_permittivity": 6.79, "refractive_index": 2.45, "principal_refractive_indices": [2.42, 2.462, 2.479], "birefringence": 0.059, "reflectance_below_the_gap": 0.177, "electronic_polarisability_Å3_per_formula_unit": 33.6, "static_permittivity_tensor": [[13.5, 0, 0], [0, 12.3, 0], [0, 0, 12.6]], "electronic_permittivity_tensor": [[6.06, 0, 0], [0, 5.86, 0], [0, 0, 6.15]], "born_charges_e": [{"site": "Ho1", "mean": 3.65, "tensor": [[3.76, 0, 0], [0, 3.59, -0.31], [0, -0.11, 3.6]]}, {"site": "Ho2", "mean": 3.84, "tensor": [[4.14, 0.35, 0.26], [0.11, 3.68, -0.04], [0.02, -0.09, 3.7]]}, {"site": "Ga", "mean": 2.6, "tensor": [[2.29, 0, 0], [0, 2.36, -0.19], [0, 0, 3.17]]}, {"site": "S1", "mean": -2.3, "tensor": [[-1.99, 0, 0], [0, -2.07, 0.03], [0, 0.2, -2.83]]}, {"site": "S2", "mean": -2.31, "tensor": [[-2.35, 0, 0], [0, -2.44, 0.33], [0, 0.34, -2.13]]}, {"site": "S3", "mean": -2.46, "tensor": [[-2.75, -0.08, -0.48], [0.02, -1.99, -0.11], [-0.2, -0.09, -2.63]]}, {"site": "S4", "mean": -2.2, "tensor": [[-2.24, 0.36, 0.1], [0.46, -2.41, -0.24], [0.28, -0.2, -1.97]]}], "infrared_active_frequencies_cm-1": [69, 70, 73, 78, 85, 91, 91, 105, 109, 112, 115, 126, 135, 144, 150, 163, 173, 178, 197, 203, 210, 214, 220, 220, 227, 228, 231, 233, 243, 249, 254, 254, 259, 285, 291, 324, 325, 332, 333, 336, 345, 349, 370, 376], "permittivity_that_each_adds": [0.02, 0.02, 0.05, 0.08, 0.03, 0.01, 0.02, 0.01, 0.33, 0.11, 0.39, 0.23, 0.01, 0.07, 0.0, 0.06, 0.07, 0.51, 0.2, 0.13, 1.33, 0.03, 0.34, 0.93, 0.0, 0.01, 0.64, 0.19, 0.1, 0.03, 0.12, 0.18, 0.0, 0.01, 0.03, 0.06, 0.11, 0.02, 0.0, 0.12, 0.16, 0.01, 0.05, 0.01], "other_optical_frequencies_cm-1": [69, 74, 88, 98, 115, 177, 200, 223, 227, 234, 253, 335, 349], "highest_polar_longitudinal_frequency_cm-1": 384}, "ground_state": {"method": "r²SCAN", "program": "our DFT code", "energy_above_hull_meV_per_atom": 0, "magnetic_order_without_4f_moments": "none"}, "notes_on_the_results": {"notes": ["Of the 6.79 that the ions add to the mean permittivity, 1.33 comes from the vibration at 210 cm⁻¹ (kinetic energy 78% S and 18% Ho), 0.93 from that at 220 cm⁻¹ (87% S) and 0.64 from that at 231 cm⁻¹ (86% S). The lowest vibration that adds 0.1 or more is at 109 cm⁻¹ (46% Ga, 30% Ho and 24% S), and adds 0.33. The polar vibrations' mean frequency, weighted by what each adds and taken over inverse squares, is 175 cm⁻¹. That leaves out those under 78 cm⁻¹, which together add only 0.09.", "The lowest optical vibration's kinetic energy is 91% Ho, and the highest one's 81% S and 18% Ga."]}, "run_times": {"this_property": ["Our DFT code, r²SCAN DFPT Γ-point phonons, permittivity and Born charges with their ground state (20 atoms, 48 k-points, 288-point k-mesh for the field's response in a reduced basis): 16 min on 16 vCPUs (AMD EPYC)."]}}